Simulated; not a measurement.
{"formula": "CuAu2Ga2", "space_group": "Cmc2_1", "property": "orbital make-up of the electronic states", "method": {"name": "r²SCAN, with Löwdin's projections of the states", "program": "our DFT code", "known_error": "In our tests on 61 crystals, our DFT code and VASP agreed within 0.05 eV on a centre and 1 point on a share nine times in ten, but another choice of orbitals often changes a share by 10 to 60% of itself, and typically moves a centre by 0.1 eV, or by 0.3 for an early metal's d and 0.7 for a metal's p."}, "notes": ["Our DFT code projects the states on free atoms' orbitals, made orthogonal by Löwdin's method, and our own script averages over energy, so counts and shares are approximate.", "A shell's centre is the mean energy of the middle 80% of its filled states, over all its element's atoms, and its marks are the means around their 10% and 90% points. Its count includes its share of the bonds, so a formally empty shell has one too.", "Energies are from the Fermi level, and states are counted down to −12 eV, or −17 for Ga 4s and Ga 4p. A shell may have gaps between its marks, so its centre is a mean and needn't be a level. Weight in a distant band can pull a mark far out, and the centre too.", "Densities of states are of both spins, and are converged to about 5%, except beside narrow peaks and in dips. Those at the Fermi level are averaged over about 0.1 eV, so beside a steep edge they take in its tail.", "The rest of the states lies in shells that aren't named, such as most elements' outer s, or in no orbital, as between the atoms. Most metals' empty p shells aren't projected on, so their neighbours' counts and shares take in part of that weight.", "These states are calculated without spin–orbit coupling, which would split Au 5d."], "structure": {"cell": {"a": 4.228, "b": 13.877, "c": 5.473}, "sites": [["Cu", "4a", 0, 0.0395, 0], ["Au", "4a", 0, 0.1488, 0.4305], ["Au", "4a", 0, 0.3621, 0.3226], ["Ga", "4a", 0, 0.2283, 0.9806], ["Ga", "4a", 0, 0.449, 0.7883]], "relaxed_in": "r²SCAN", "starting_structure": "a calculated one from the Alexandria database"}, "values": {"filled_shells": {"Cu 3d": {"electrons_per_atom": 9.7, "centre_eV": -3.21, "lower_mark_eV": -4.7, "upper_mark_eV": -2.4}, "Au 5d": {"electrons_per_atom": 9.6, "centre_eV": -5.47, "lower_mark_eV": -6.9, "upper_mark_eV": -3.5}, "Ga 4s": {"electrons_per_atom": 1.3, "centre_eV": -6.84, "lower_mark_eV": -10.1, "upper_mark_eV": -1.4}, "Ga 4p": {"electrons_per_atom": 2.4, "centre_eV": -4.3, "lower_mark_eV": -8.4, "upper_mark_eV": -0.8}}, "states_at_the_fermi_level_per_eV_per_atom": 0.24, "mean_states_per_eV_per_atom_in_ranges_from_the_fermi_level": {"−1.5 to 0 eV": 0.28, "−0.3 to 0 eV": 0.23, "0 to 0.3 eV": 0.25, "0 to 1.5 eV": 0.27}, "shares_at_the_fermi_level_percent": {"Ga 4p": 46, "Ga 4s": 16, "Au 5d": 13, "Cu 3d": 8, "the rest": 17}, "states_at_the_fermi_level_per_eV_per_atom_of_its_element": {"Cu 3d": 0.096, "Au 5d": 0.078, "Ga 4s": 0.095, "Ga 4p": 0.27}}, "ground_state": {"method": "r²SCAN", "program": "our DFT code", "energy_above_hull_meV_per_atom": 49, "magnetic_order": "none"}, "notes_on_the_results": {"notes": ["Within 1.5 eV of the Fermi level the density of states, per eV and atom and averaged over about 0.1 eV, is highest (0.34) at the lower end of that range. Within 1.5 eV of the Fermi level it is lowest (0.23) at −0.05 eV."]}, "run_times": {"this_property": ["Our DFT code, r²SCAN single point with density of states (10 atoms, 567 k-points, 3,072-point k-mesh for the density of states): 78 s on 16 vCPUs (AMD EPYC)."]}}